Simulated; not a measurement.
{"material": "amorphous SiO₂/largely crystalline HfO₂ with an oxide layer of Sn", "family": "dipole layers between amorphous silica and largely crystalline hafnia", "design": {"dopant": "Sn", "codopant": null, "share": 50}, "added_cations_1e14_per_cm2": {"Sn": 7.26}, "method": "Learned potentials made this structure. NEP89 quenched the two films, and PET-MAD relaxed them, and then, with every mass set to 25 u, melted the middle of the stack at 5000 K, held it at 3200 K for 4.5 ps, cooled it to 1400 K in 9 ps and then to 100 K, and relaxed it. r²SCAN at 500 eV (PAW, Γ point, dipole correction) then relaxed it for up to 12 steps, towards 0.12 eV/Å. Atoms tagged 0 stayed where the potentials put them, and those tagged 2 moved as one body. The undoped stacks' and crystalline oxides' values were calculated beforehand in the DFT code, with the same PAW files. A threshold shift is the vacuum step of a blank, which is the same stack with a layer of HfO₂, less this stack's.", "check_against_measurements": "This method missed its check: for six elements, differences between mean shifts were 0.32 V off, where 0.25 was allowed and predicting no change gives 0.44. That supports a large change's direction, and not its size. The other quantities are unchecked. No measured shift was compared for Sn.", "limits": "There is no silicon channel, gate metal or fixed charge, and the layer was put at the interface by hand. The potentials have no explicit long-range electrostatics. PET-MAD's energies favour large dipoles more than r²SCAN's do, so it probably exaggerates differences between layers. The slab's free faces can set its gap. The melt's height is fixed by an assumed volume for each oxide, which the added thickness mostly repeats.", "note": "This is one small glass. Its step scatters from glass to glass by 0.6 to 1.2 V, depending on the layer, so only the mean of many is a prediction. A state's shares are as the DFT code divides it among the atoms, and another division would give other shares.", "zero_of_the_shifts": "The blank only adds HfO₂ to HfO₂, which should shift nothing, yet its vacuum step lies 0.26 ± 0.05 V from that of the stack with no layer, for an unknown cause. So the zero of these shifts is unsure by about that much, and those from the blank were mostly more negative than the measured ones. This layer's mean shift is negative from the blank and positive from the stack with no layer, so the calculation doesn't show which way it moves a threshold.", "threshold_shift_of_all_cells_V": {"mean": -0.005, "standard_error": 0.066, "cells": 121, "mean_from_the_stack_with_no_layer": 0.246}, "r2SCAN": {"vacuum_step_hafnia_less_silica_eV": -1.34, "slab_gap_eV": 3.26, "highest_filled_state_shares": {"O": 0.96, "Si": 0.0, "Hf": 0.01, "Sn": 0.03}, "lowest_empty_state_shares": {"O": 0.61, "Si": 0.03, "Hf": 0.04, "Sn": 0.33}, "threshold_shift_V": 0.074, "largest_force_left_eV_per_angstrom": 0.247, "dopants": {"Sn": {"effective_coordination_number": 5.19, "oxygen_bond_angstrom": 2.025, "share_of_its_oxygens_on_Si": 0.38, "share_of_its_oxygens_on_Hf": 0.59}}, "Si_O_Si_bridges": 42, "oxygens_on_one_Si": 12, "O_O_bonds": 0}, "structure_from_the_learned_potentials": {"cell_angstrom": [10.5, 10.5, 29.0], "elements": "O O Si O O O O O O Si Si O Si Si Si O O O Si O O O Si O O O Si Si O O Si O O O Si O Si O O Si O O O O O Si O Si O Si Si O O Si Si Si O O O O O Si O O O O Si Si O O O O Hf O O Hf Hf O O Hf O O O Hf O O O O O O O O O Hf O O O Hf Hf O O Hf O Hf O O Hf O Hf O Hf O O O Hf O Hf Hf O O O O O Hf Hf O Hf Hf Hf Hf O O O O O O Hf O O O O Hf O O O Sn O O Sn O O Sn O Sn O O O O O Sn O O O O O Sn Sn Sn", "tags": "011110111000001011111011111000010110111000100010011000110110111011010101211221211111222112112222112221111222212121111222221121121111112211222222111111111111111111111111", "positions_angstrom": [[4.499, 5.243, 7.925], [1.976, 2.432, 9.544], [5.14, 3.574, 14.509], [9.424, 1.542, 15.217], [3.929, 8.858, 11.941], [5.368, 9.921, 7.754], [5.428, 6.808, 12.572], [6.04, 1.013, 12.447], [8.276, 5.305, 11.284], [0.792, 3.009, 8.575], [7.914, 2.068, 6.301], [8.447, 5.785, 8.434], [2.76, 0.124, 5.56], [0.438, 2.083, 5.79], [7.937, 6.115, 9.927], [2.792, 8.955, 5.147], [2.718, 5.826, 12.002], [8.425, 7.666, 10.118], [1.624, 7.048, 11.976], [8.262, 8.252, 12.661], [1.68, 8.354, 10.985], [0.823, 3.657, 5.406], [4.952, 7.754, 11.341], [6.077, 1.054, 9.771], [8.063, 10.265, 11.022], [8.034, 2.248, 11.063], [1.837, 1.906, 11.087], [3.788, 9.513, 7.948], [1.086, 4.467, 7.856], [6.609, 2.054, 5.296], [2.963, 7.455, 5.978], [4.23, 6.973, 10.101], [4.731, 3.863, 5.67], [4.311, 2.17, 14.72], [4.811, 5.559, 9.502], [4.02, 1.155, 5.142], [3.481, 4.401, 11.926], [0.259, 6.336, 11.561], [6.21, 8.585, 10.827], [8.201, 5.135, 6.977], [9.337, 1.757, 5.548], [6.716, 5.608, 6.408], [0.269, 1.532, 11.332], [8.079, 3.522, 7.005], [2.84, 0.066, 7.18], [6.01, 0.874, 8.17], [6.37, 5.784, 9.73], [5.057, 2.26, 5.828], [9.622, 5.495, 6.207], [9.589, 2.643, 11.093], [6.987, 1.004, 11.137], [3.342, 8.028, 7.455], [1.396, 0.926, 5.1], [5.08, 5.308, 6.395], [2.824, 9.505, 10.955], [5.616, 7.495, 14.044], [7.493, 1.018, 7.491], [2.552, 0.508, 11.469], [4.469, 4.306, 13.238], [1.676, 6.366, 5.995], [4.263, 4.386, 10.495], [8.354, 7.968, 14.246], [10.01, 3.235, 9.6], [4.261, 6.503, 5.597], [3.431, 9.669, 9.491], [6.729, 3.312, 14.413], [0.707, 5.04, 6.344], [7.782, 8.696, 11.174], [0.707, 1.94, 7.372], [2.482, 3.107, 11.992], [5.08, 1.998, 7.441], [9.834, 3.445, 12.513], [9.054, 4.676, 22.361], [2.001, 2.209, 19.766], [0.232, 8.061, 18.392], [3.802, 2.089, 23.466], [7.302, 2.09, 23.468], [1.296, 1.296, 15.177], [5.551, 6.038, 23.841], [1.905, 3.732, 18.494], [1.701, 0.21, 17.589], [7.174, 10.122, 18.398], [9.008, 7.405, 20.072], [7.331, 1.072, 19.762], [0.298, 8.812, 22.085], [9.055, 3.234, 23.89], [3.802, 8.812, 22.082], [1.076, 8.702, 15.974], [5.008, 4.351, 15.979], [3.806, 6.09, 21.883], [2.19, 3.381, 16.458], [9.705, 0.005, 17.73], [7.296, 8.811, 22.083], [9.046, 9.924, 22.368], [7.3, 6.092, 21.883], [9.047, 0.79, 23.84], [2.089, 4.988, 20.217], [2.183, 8.653, 17.838], [5.55, 9.928, 22.371], [7.306, 3.562, 22.074], [2.051, 3.231, 23.884], [0.35, 0.911, 19.401], [5.579, 2.176, 19.945], [5.549, 3.557, 18.537], [9.003, 4.922, 20.21], [0.302, 6.092, 21.881], [5.554, 4.678, 22.359], [5.551, 0.793, 23.847], [0.299, 7.335, 23.471], [9.124, 10.184, 20.206], [3.8, 7.336, 23.471], [2.076, 6.512, 16.673], [9.046, 8.48, 23.895], [5.503, 4.859, 20.197], [0.345, 6.476, 19.789], [2.227, 7.459, 19.594], [7.311, 6.243, 19.783], [0.3, 2.089, 23.465], [2.05, 6.036, 23.837], [3.804, 3.56, 22.073], [2.05, 0.789, 23.838], [0.298, 0.841, 21.882], [7.309, 7.623, 18.181], [9.025, 3.743, 18.487], [7.297, 7.336, 23.472], [0.263, 5.021, 18.355], [0.314, 3.122, 15.636], [2.05, 9.923, 22.366], [5.625, 8.839, 18.695], [3.839, 6.264, 19.816], [5.552, 7.423, 20.114], [3.884, 9.814, 18.377], [1.962, 10.22, 20.19], [3.796, 4.826, 18.268], [3.808, 0.841, 21.884], [2.05, 8.479, 23.894], [3.694, 0.852, 19.724], [9.086, 2.17, 19.779], [7.298, 0.842, 21.884], [0.302, 3.561, 22.071], [5.547, 8.483, 23.9], [2.054, 4.675, 22.359], [9.05, 6.038, 23.839], [5.553, 3.236, 23.886], [0.237, 2.54, 17.867], [8.867, 8.88, 18.625], [5.853, 9.049, 13.8], [3.854, 10.246, 15.505], [10.435, 10.368, 15.848], [8.952, 9.119, 15.174], [9.484, 6.732, 14.29], [5.314, 0.356, 14.231], [7.231, 2.388, 17.917], [3.026, 1.352, 16.281], [4.23, 7.389, 17.881], [6.612, 0.653, 15.676], [7.201, 4.835, 18.322], [3.98, 2.108, 17.976], [1.636, 7.638, 13.482], [9.619, 5.342, 12.744], [4.374, 7.083, 14.964], [7.055, 7.092, 14.726], [5.506, 10.177, 20.276], [8.984, 3.77, 16.365], [0.572, 4.855, 14.541], [7.665, 2.254, 15.838], [3.974, 5.951, 16.48], [0.911, 6.842, 15.082]]}, "structure_after_r2SCAN": {"cell_angstrom": [10.5, 10.5, 29.0], "elements": "O O Si O O O O O O Si Si O Si Si Si O O O Si O O O Si O O O Si Si O O Si O O O Si O Si O O Si O O O O O Si O Si O Si Si O O Si Si Si O O O O O Si O O O O Si Si O O O O Hf O O Hf Hf O O Hf O O O Hf O O O O O O O O O Hf O O O Hf Hf O O Hf O Hf O O Hf O Hf O Hf O O O Hf O Hf Hf O O O O O Hf Hf O Hf Hf Hf Hf O O O O O O Hf O O O O Hf O O O Sn O O Sn O O Sn O Sn O O O O O Sn O O O O O Sn Sn Sn", "tags": "011110111000001011111011111000010110111000100010011000110110111011010101211221211111222112112222112221111222212121111222221121121111112211222222111111111111111111111111", "positions_angstrom": [[4.499, 5.243, 7.925], [1.971, 2.417, 9.529], [4.947, 3.544, 14.292], [9.139, 1.349, 14.714], [3.834, 8.862, 11.901], [5.368, 9.921, 7.754], [5.399, 6.815, 12.378], [6.032, 0.939, 12.346], [8.225, 5.215, 11.216], [0.792, 3.009, 8.575], [7.914, 2.068, 6.301], [8.447, 5.785, 8.434], [2.76, 0.124, 5.56], [0.438, 2.083, 5.79], [7.88, 6.088, 9.899], [2.792, 8.955, 5.147], [2.596, 5.962, 11.854], [8.318, 7.632, 10.146], [1.473, 7.146, 11.711], [8.11, 8.358, 12.645], [1.617, 8.459, 10.749], [0.823, 3.657, 5.406], [4.887, 7.819, 11.223], [6.054, 1.118, 9.747], [8.071, 10.269, 10.885], [8.024, 2.242, 11.065], [1.807, 1.935, 11.072], [3.788, 9.513, 7.948], [1.086, 4.467, 7.856], [6.609, 2.054, 5.296], [2.963, 7.455, 5.978], [4.198, 7.043, 9.975], [4.731, 3.863, 5.67], [4.075, 2.166, 14.371], [4.765, 5.593, 9.473], [4.02, 1.155, 5.142], [3.316, 4.518, 11.831], [0.169, 6.36, 11.208], [6.118, 8.719, 10.756], [8.201, 5.135, 6.977], [9.337, 1.757, 5.548], [6.716, 5.608, 6.408], [0.251, 1.516, 11.332], [8.079, 3.522, 7.005], [2.84, 0.066, 7.18], [6.01, 0.874, 8.17], [6.321, 5.764, 9.726], [5.057, 2.26, 5.828], [9.622, 5.495, 6.207], [9.572, 2.611, 11.079], [6.99, 0.993, 11.065], [3.342, 8.028, 7.455], [1.396, 0.926, 5.1], [5.08, 5.308, 6.395], [2.78, 9.578, 10.899], [5.481, 7.415, 13.892], [7.493, 1.018, 7.491], [2.564, 0.57, 11.48], [4.284, 4.439, 13.131], [1.676, 6.366, 5.995], [4.131, 4.446, 10.431], [8.13, 7.914, 14.197], [10.015, 3.234, 9.616], [4.261, 6.503, 5.597], [3.478, 9.763, 9.486], [6.526, 3.309, 14.145], [0.707, 5.04, 6.344], [7.69, 8.732, 11.129], [0.707, 1.94, 7.372], [2.312, 3.22, 11.947], [5.08, 1.998, 7.441], [9.776, 3.422, 12.535], [8.697, 4.55, 21.898], [1.749, 2.102, 19.439], [-0.12, 7.972, 17.954], [3.445, 1.963, 23.003], [6.945, 1.964, 23.005], [1.023, 1.219, 14.582], [5.194, 5.912, 23.378], [1.562, 3.596, 18.065], [1.375, 0.297, 17.098], [6.848, 10.051, 17.926], [8.65, 7.325, 19.599], [6.986, 0.98, 19.315], [-0.059, 8.686, 21.622], [8.698, 3.107, 23.427], [3.445, 8.685, 21.619], [0.945, 8.733, 15.708], [4.773, 4.276, 15.777], [3.449, 5.964, 21.42], [1.679, 3.279, 15.965], [9.429, -0.004, 17.424], [6.939, 8.684, 21.62], [8.69, 9.798, 21.905], [6.943, 5.965, 21.42], [8.691, 0.664, 23.378], [1.738, 4.866, 19.761], [1.848, 8.758, 17.68], [5.193, 9.802, 21.908], [6.95, 3.435, 21.612], [1.694, 3.105, 23.421], [-0.046, 0.896, 19.124], [5.22, 2.08, 19.408], [5.242, 3.535, 18.03], [8.671, 4.84, 19.763], [-0.054, 5.966, 21.418], [5.198, 4.552, 21.896], [5.194, 0.667, 23.384], [-0.058, 7.209, 23.008], [8.73, 10.075, 19.781], [3.444, 7.21, 23.008], [1.74, 6.311, 16.343], [8.689, 8.353, 23.432], [5.169, 4.758, 19.724], [-0.021, 6.374, 19.328], [1.857, 7.37, 19.267], [6.969, 6.173, 19.319], [-0.056, 1.962, 23.002], [1.693, 5.91, 23.374], [3.448, 3.434, 21.61], [1.693, 0.663, 23.375], [-0.059, 0.715, 21.418], [6.948, 7.558, 17.728], [8.738, 3.653, 18.078], [6.94, 7.209, 23.009], [-0.077, 4.951, 17.904], [0.042, 3.062, 14.72], [1.693, 9.797, 21.903], [5.291, 8.778, 18.253], [3.48, 6.19, 19.392], [5.209, 7.334, 19.665], [3.609, 9.871, 17.883], [1.608, 10.03, 19.593], [3.455, 4.776, 17.858], [3.451, 0.715, 21.421], [1.693, 8.353, 23.431], [3.404, 0.863, 19.252], [8.656, 2.12, 19.472], [6.941, 0.715, 21.421], [-0.054, 3.435, 21.608], [5.19, 8.356, 23.437], [1.697, 4.549, 21.896], [8.694, 5.912, 23.376], [5.196, 3.109, 23.423], [-0.099, 2.441, 17.79], [8.532, 8.811, 18.119], [5.772, 8.973, 13.816], [3.476, 10.218, 15.018], [10.256, 10.37, 15.584], [8.695, 8.966, 15.27], [9.304, 6.727, 14.127], [5.05, 0.267, 13.962], [6.995, 2.352, 17.488], [2.683, 1.347, 15.798], [3.826, 7.388, 17.508], [6.238, 0.677, 15.452], [6.9, 4.79, 17.84], [3.545, 2.159, 17.515], [1.318, 7.784, 13.178], [9.63, 5.422, 12.545], [4.144, 6.984, 14.652], [6.876, 6.937, 14.592], [5.179, 10.081, 19.829], [8.927, 3.595, 15.869], [0.542, 4.99, 14.039], [7.473, 2.144, 15.462], [3.645, 5.896, 16.148], [0.727, 6.94, 14.809]]}, "run_times": ["melt and quench of 2 cells with the learned potential PET-MAD, 64 runs (168 atoms): 2,210 to 6,397 s each on 4 vCPUs (AMD EPYC, Intel Xeon).", "r²SCAN relaxation, 126 runs (168 atoms): 108 to 1,826 s each on 16 vCPUs (AMD EPYC, Intel Xeon).", "HSE06 single point, 4 runs (168 atoms): 455 to 894 s each on 16 vCPUs (AMD EPYC, Intel Xeon)."]}